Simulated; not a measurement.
{"formula": "SrAl2Sb2", "space_group": "R-3m", "property": "Seebeck coefficient against doping and temperature", "of": {"carriers": "electrons"}, "method": {"name": "Boltzmann equation at a constant relaxation time, on r²SCAN's bands with spin–orbit coupling and without rVV10", "program": "The DFT code and BoltzTraP2 26.3.1", "known_error": "In our tests on six undoped semimetals at 300 K, it had the wrong sign in four, and missed the measured coefficients by 9 to 177 μV/K. In later tests with the DFT code on ScAs and WSi₂, whose bands overlap by over 1 eV, it had the right signs, and missed their small coefficients by up to 7 μV/K. In our tests on 18 doped crystals with gaps under 1 eV in r²SCAN, it missed 76 measured coefficients by 24 μV/K in the median, and nine in ten by under 100. Our checks add no k-points between the lines that a note describes, so a value can occasionally be off by several times what they show, above all where many bands cross near an edge, as in a supercell."}, "notes": ["Each mass is that of one parabolic band with as many electrons and the same conductivity or Seebeck coefficient. Those are of the electrons alone, and count the undoped crystal's own among them.", "The values without an axis are for grains of all orientations side by side.", "While one sign of carrier conducts, the coefficient depends on how the relaxation time changes with energy, and not on its length. The second set of values has scattering in proportion to the density of states, which in doped crystals missed measurements by more, nearly always falling short, and sometimes had the wrong sign.", "The highest power factor is sought among the dopings of 10¹⁷ to 10²¹ per cm³ that give the coefficient the carriers' own sign, and leave the Fermi level within 0.5 eV of the gap.", "Doping only moves the Fermi level in the static crystal's bands, which is crude at 10²¹ per cm³. Phonon drag and polarons are left out, and whether the crystal can be so doped or so heated isn't calculated."], "caution": "Some of these results are doubtful; see the notes after them.", "values": {"net_doping_per_cm3": [1e+18, 1e+19, 1e+20, 1e+21], "seebeck_coefficient_microvolt_per_K": {"300 K": [-149, -294, -130, -32], "600 K": [-56, -171, -199, -62], "900 K": [-57, -102, -218, -90]}, "seebeck_coefficient_with_scattering_by_density_of_states_microvolt_per_K": {"300 K": [192, -128, -98, -15], "600 K": [121, 109, -110, -28], "900 K": [94, 92, -27, -44]}, "seebeck_coefficient_by_axis_microvolt_per_K": {"a": {"300 K": [-282, -302, -130, -34], "600 K": [-181, -260, -202, -64], "900 K": [-172, -208, -236, -92]}, "c": {"300 K": [153, -238, -129, -10], "600 K": [146, 86, -168, -36], "900 K": [135, 121, -91, -68]}}, "conductivity_over_relaxation_time_1e18_per_ohm_m_s": {"300 K": [0.26, 0.96, 9.2, 80], "600 K": [1.6, 1.9, 9.0, 78], "900 K": [3.9, 4.0, 9.4, 75]}, "conductivity_over_relaxation_time_by_axis_1e18_per_ohm_m_s": {"a": {"300 K": [0.27, 1.3, 12, 110], "600 K": [1.5, 2.1, 12, 110], "900 K": [3.7, 4.1, 12, 100]}, "c": {"300 K": [0.23, 0.33, 3.0, 19], "600 K": [1.9, 1.4, 2.9, 18], "900 K": [4.4, 3.9, 3.5, 17]}}, "undoped_seebeck_coefficient_microvolt_per_K": {"300 K": -11, "600 K": -40, "900 K": -51}, "undoped_seebeck_coefficient_with_scattering_by_density_of_states_microvolt_per_K": {"300 K": 195, "600 K": 121, "900 K": 93}, "undoped_seebeck_coefficient_by_axis_microvolt_per_K": {"a": {"300 K": -165, "600 K": -166, "900 K": -167}, "c": {"300 K": 205, "600 K": 150, "900 K": 136}}, "undoped_conductivity_over_relaxation_time_1e18_per_ohm_m_s": {"300 K": 0.25, "600 K": 1.7, "900 K": 3.9}, "undoped_conductivity_over_relaxation_time_by_axis_1e18_per_ohm_m_s": {"a": {"300 K": 0.22, "600 K": 1.5, "900 K": 3.6}, "c": {"300 K": 0.32, "600 K": 2.0, "900 K": 4.5}}, "undoped_carriers_of_each_sign_per_cm3": {"300 K": 1e+18, "600 K": 7.4e+18, "900 K": 1.9e+19}, "fermi_level_above_the_conduction_band_bottom_eV": {"300 K": [-0.07, -0.02, 0.06, 0.31], "600 K": [-0.12, -0.09, 0.03, 0.31], "900 K": [-0.16, -0.14, -0.01, 0.29]}, "conductivity_mass_in_electron_masses": {"300 K": [0.3, 0.3, 0.31, 0.35], "600 K": [0.31, 0.31, 0.32, 0.36], "900 K": [0.33, 0.33, 0.33, 0.38]}, "seebeck_mass_in_electron_masses": {"300 K": [1.1, 1.1, 1.1, 1.1], "600 K": [1.1, 1.1, 1.1, 1.1], "900 K": [1.1, 1.1, 1.1, 1.1]}, "highest_power_factor_over_relaxation_time_1e10_W_per_m_K2_s": {"300 K": 16, "600 K": 41, "900 K": 69}, "doping_at_that_power_factor_per_cm3": {"300 K": 9e+19, "600 K": 2e+20, "900 K": 4e+20}, "seebeck_coefficient_at_that_power_factor_microvolt_per_K": {"300 K": -138, "600 K": -139, "900 K": -138}, "gap_of_these_bands_eV": 0.1}, "structure": {"cell": {"a": 4.362, "c": 27.109}, "sites": [["Sr", "3a", 0, 0, 0], ["Al", "6c", 0, 0, 0.4531], ["Sb", "6c", 0, 0, 0.2523]], "relaxed_in": "r²SCAN+rVV10", "starting_structure": "a calculated one from the Alexandria database"}, "ground_state": {"method": "r²SCAN+rVV10", "program": "dft", "energy_above_hull_meV_per_atom": 36, "magnetic_order": "none"}, "notes_on_the_results": {"notes": ["The undoped crystal's own electrons and holes change the coefficient by 10 μV/K or more up to 10¹⁹ per cm³ at 300 K, up to 10¹⁹ at 600 K and up to 10²⁰ at 900 K, and the second set's often at heavier doping and lower temperature too. Those values hang on the gap, and on giving electrons and holes the same relaxation time. r²SCAN usually makes a gap too narrow. HSE06 gives these bands a gap of 0.29 eV.", "The bands have a gap of 0.10 eV, against a gap of 0.13 eV without spin–orbit coupling. A narrow gap or an overlap can change much with the method, and these results with it.", "Within 0.3 eV of their bottom, the conduction bands have minima at the zone-boundary point k = (0, 0.5, 1) (3 valleys). Here k is in the reciprocal axes of the conventional cell. Valleys with a barrier of under 15 meV between them count as one. Where two bands cross, the interpolation can make the crossing look like a valley.", "The sums count the calculated bands' states within 1.2 eV of the band edges, with BoltzTraP2's limit on the Fermi function's argument (fd._FD_XMAX) set to 60. For the second set, our script finds the mean squared velocity at each energy in bins of 0.005 meV, on up to eight randomly shifted k-meshes.", "BoltzTraP2 interpolated the bands from 1,610 k-points that symmetry leaves distinct, and misses further points near the edges by about 1 meV. The crystal's lattice planes lie up to 9.0 Å apart, so each k-point near a band edge was put on a line of 16 across the zone, at right angles to those planes. As a check, the sums were repeated with lines of half as many, and with a Fourier series that is smoother from one line to the next, and on a coarser mesh of the interpolated bands, each time with other random shifts. That changes the given tables of Seebeck coefficients and conductivities by 3% or less, with a coefficient's size taken as at least 86 μV/K and at most 500.", "The undoped values hang on the gap, and the coefficient above all on the assumption that electrons and holes have the same relaxation time. At 300, 600 and 900 K the two sets disagree even in its sign, so the bands alone don't settle it.", "The remaining notes are on the crystal's structure and ground state.", "In r²SCAN+rVV10, a gap as narrow as this crystal's is often half the real one, or less."]}, "run_times": {"this_property": ["r²SCAN single point, 2 runs (5 atoms): 4 s (64 k-points) and 7 s (338 k-points) on 4 vCPUs (AMD EPYC).", "r²SCAN single point with band energies, 2 runs (5 atoms, 196 k-points): 6 s (bands at 9 k-points) and 12 s (bands at 89 k-points) on 4 vCPUs (AMD EPYC).", "r²SCAN+SOC single point with band energies, 4 runs (5 atoms, 196 k-points): from 6 s (bands at 42 k-points) to 14 s (bands at 125 k-points) on 16 vCPUs, summing to 44 s.", "r²SCAN+SOC single point with band energies, 6 runs (5 atoms, 196 k-points, bands at 210 k-points): 75 s to 2.0 min each on 4 vCPUs (Intel Xeon), summing to 8.9 min.", "BoltzTraP2, band interpolation and Boltzmann transport, 4 runs (5 atoms, 4 bands): from 35 s to 90 s (both of those: 1,610 irreducible k-points) on 4 vCPUs (AMD EPYC), summing to 4.3 min.", "BoltzTraP2, band interpolation and search for valleys (5 atoms, 4 bands, 356 irreducible k-points): 13 s on 4 vCPUs (AMD EPYC).", "Together these used 67 vCPU-minutes."]}}